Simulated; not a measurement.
{"formula": "PtTeICl", "space_group": "P2_1/m", "property": "spin–orbit splittings at the band edges", "method": {"name": "r²SCAN with spin–orbit coupling", "program": "dft", "known_error": "In our tests on 11 semiconductors with no atom heavier than tellurium, r²SCAN's split-off energies were typically 5% under the measured ones (in Carrier and Wei, arXiv:cond-mat/0403409), while its gaps are usually too narrow, and its spin splittings have had only one test against measurement (Sakano et al., arXiv:1205.3005)."}, "notes": ["The bands, and so the gap, were made self-consistent with spin–orbit coupling, with no atom moved.", "The crystal has an inversion, which with time reversal keeps every level twofold, so no band's spins are split.", "Coordinates of k are in the reciprocal axes of the conventional cell."], "caution": "Some of these results are doubtful; see the notes after them.", "values": {"r²SCAN_gap_without_the_coupling_eV": 0.39, "r²SCAN_gap_with_the_coupling_eV": 0.29, "valence_top_at": "Γ", "conduction_bottom_at": "near k = (0, 0.44, 0)", "valence_spin_splitting_meV": 0, "valence_spin_splitting_coefficient_α_eV_Å": 0, "conduction_spin_splitting_meV": 0, "conduction_spin_splitting_coefficient_α_eV_Å": 0}, "structure": {"cell": {"a": 7, "b": 3.962, "c": 7.857, "beta": 107.7}, "sites": [["Pt", "2e", 0.2468, 0.25, 0.0097], ["Te", "2e", 0.9795, 0.25, 0.1804], ["I", "2e", 0.4938, 0.25, 0.793], ["Cl", "2e", 0.8086, 0.25, 0.5577]], "relaxed_in": "r²SCAN+rVV10", "starting_structure": "a calculated one, made by putting other elements into a structure from the Materials Project or the Crystallography Open Database and relaxing it with the learned potential PET-OMat"}, "ground_state": {"method": "r²SCAN+rVV10", "program": "dft", "energy_above_hull_meV_per_atom": 1, "magnetic_order": "none"}, "notes_on_the_results": {"notes": ["In so narrow a gap the coupling may have inverted the bands, which this calculation doesn't check.", "Without the coupling, neither edge is a threefold level that lies clear of the other bands, so no split-off energy is given.", "The remaining notes are on the crystal's structure and ground state.", "The crystal's relaxation began in space group P-1 with 8 atoms in the primitive cell, and ended within 0.03 Å of the higher symmetry of space group P2_1/m.", "In r²SCAN+rVV10, a gap as narrow as this crystal's is often half the real one, or less."]}, "run_times": {"this_property": ["r²SCAN single point (8 atoms, 48 k-points): 20 s on 4 vCPUs (Intel Xeon).", "r²SCAN single point (8 atoms, 200 k-points): 10 s on 16 vCPUs (Intel Xeon).", "r²SCAN single point with band energies, 3 runs (8 atoms, 112 k-points): from 7 s (bands at 293 k-points) to 11 s (bands at 75 k-points) on 16 vCPUs, summing to 29 s.", "r²SCAN single point with band energies (8 atoms, 112 k-points, bands at 15 k-points): 34 s on 4 vCPUs (Intel Xeon).", "r²SCAN+SOC single point with band energies (8 atoms, 72 k-points, with a search for the band edges over many further k-points): 20 s on 16 vCPUs (Intel Xeon).", "Together these used 19 vCPU-minutes."]}}